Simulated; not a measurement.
{"formula": "C6H12O2", "space_group": "P-1", "property": "band gap", "method": {"name": "HSE06, without phonons or spin–orbit coupling, but for the values that name the coupling", "program": "dft", "known_error": "In our tests on crystals of molecules or rare-gas atoms, HSE06's gap was 2 to 4.6 eV narrower than our G₀W₀'s and 3.8 narrower than one measured band gap, though 0.3 above one edge of absorption."}, "notes": ["HSE06's band edges were sought on its k-mesh, at points where the ground state's bands lie at or near their edges, and where its own levels pointed to a narrower gap. So a place that symmetry doesn't fix is usually taken from those bands, and is only rough.", "Coordinates of k are in the reciprocal axes of the conventional cell."], "values": {"band_gap_eV": 7.12, "gap_type": "indirect", "valence_top_at": "near k = (0.28, 0.32, −0.03)", "conduction_bottom_at": "near k = (0.14, −0.2, 0)", "least_direct_gap_eV": 7.19, "least_direct_gap_at": "zone-boundary point k = (0, 0, 0.5)", "band_gap_with_spin_orbit_eV": 7.12}, "structure": {"cell": {"a": 4.697, "b": 7.407, "c": 9.674, "alpha": 100.47, "beta": 95.2, "gamma": 98.62}, "sites": [["C", "2i", 0.0385, 0.3184, 0.1473], ["C", "2i", 0.0726, 0.5388, 0.7459], ["C", "2i", 0.1604, 0.5754, 0.3672], ["C", "2i", 0.2009, 0.7831, 0.9696], ["C", "2i", 0.2587, 0.064, 0.6949], ["C", "2i", 0.4275, 0.1916, 0.617], ["H", "2i", 0.0715, 0.6615, 0.451], ["H", "2i", 0.1267, 0.8893, 0.0451], ["H", "2i", 0.0375, 0.0189, 0.6427], ["H", "2i", 0.1287, 0.2196, 0.2031], ["H", "2i", 0.1777, 0.4454, 0.8015], ["H", "2i", 0.2404, 0.61, 0.6933], ["H", "2i", 0.2183, 0.3886, 0.1014], ["H", "2i", 0.2626, 0.1288, 0.8057], ["H", "2i", 0.2816, 0.686, 0.0297], ["H", "2i", 0.2912, 0.487, 0.4146], ["H", "2i", 0.3842, 0.8516, 0.9255], ["H", "2i", 0.3632, 0.9411, 0.6905], ["O", "2i", 0.3467, 0.6984, 0.2997], ["O", "2i", 0.3732, 0.1954, 0.4923]], "relaxed_in": "r²SCAN+rVV10", "starting_structure": "a measured one from the Crystallography Open Database"}, "ground_state": {"method": "r²SCAN+rVV10", "program": "dft", "energy_above_hull_meV_per_atom": 97, "band_gap_eV": 5.74, "magnetic_order": "none"}, "notes_on_the_results": {"notes": ["Spin–orbit coupling doesn't change the gap in r²SCAN on this structure, and so is taken not to change HSE06's.", "The remaining notes are on the crystal's structure and ground state.", "Its volume ends 8% smaller than in the measured structure from which it began. The calculation leaves out thermal and zero-point expansion.", "Another structure of this formula, a measured one (COD 4502413) in space group P2_1/c, made of separate C₆H₁₂O₂ molecules whose atoms are bonded differently, lies 6 meV per atom below the crystal."]}, "run_times": {"this_property": ["HSE06 single point with band energies (40 atoms, 20 k-points, bands at 9 k-points): 15 s on 16 vCPUs (AMD EPYC).", "r²SCAN single point, 2 runs (40 atoms): 5 s (30 k-points) and 6 s (140 k-points) on 16 vCPUs (AMD EPYC).", "r²SCAN single point with band energies, 2 runs (40 atoms, 30 k-points): 8 s (bands at 138 k-points) and 8 s (bands at 52 k-points) on 16 vCPUs (AMD EPYC).", "r²SCAN+SOC single point with band energies (40 atoms, 30 k-points, with a search for the band edges over many further k-points): 15 s on 16 vCPUs (AMD EPYC).", "Together these used 15 vCPU-minutes.", "Of these, the runs added for a study of the band edges with spin–orbit coupling (methods run: r²SCAN, r²SCAN+SOC) used 11 vCPU-minutes.", "A calculation may also rest on runs that weren't added for it."]}}